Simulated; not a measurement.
{"formula": "BaPtAg2", "space_group": "R3m", "property": "relaxed structure and formation energy", "method": {"name": "r²SCAN", "program": "our DFT code", "known_error": "On alloys and other crystals with few anions or none in our tests, it missed measured formation enthalpies by 0.05 eV per atom and volumes by 1.5% on average. Its competing phases and elements may have used any of our builds. Put on one zero, their energies agreed within 0.13 meV per atom in nine of ten, but about one magnetic run in fifty ended in another state."}, "notes": ["A learned potential took the relaxation's first steps, and DFT finished it. No distortion of lower symmetry was looked for, except any that an order of spins or orbitals brings, so the crystal may be unstable against one.", "The values with spin–orbit coupling rest on a further run, with no atom moved. All the others leave it out. In our tests on six compounds, our DFT code and VASP differed by 0.01 eV per atom on average in the coupling's effect on the formation energy.", "The hull is built from a list of measured and predicted phases of these elements, in the same method. Most of those were relaxed by a learned potential and then loosely by DFT, which in a few left the potential's cell as it was.", "In our tests the cohesive energies of 22 transition metals missed by 0.4 eV per atom on average, and a compound carries its elements' errors in proportion.", "The states at the Fermi level are averaged over about 0.1 eV.", "A label such as Ag1 counts that element's sites, in the structure's order.", "The formation energy is relative to bcc Ba, fcc Pt and fcc Ag.", "Our list of phases has no other structure of this formula, so none was compared."], "values": {"formation_energy_eV_per_atom": -0.357, "energy_above_hull_meV_per_atom": 102, "cohesive_energy_eV_per_atom": 3.72, "band_gap_eV": 0.0, "states_at_fermi_level_per_eV_per_atom": 0.4, "unenhanced_sommerfeld_coefficient_mJ_per_K2_per_mol_of_atoms": 0.93, "density_g_per_cm3": 8.78, "volume_Å3_per_atom": 25.9, "magnetic_order": "none", "formation_energy_with_spin_orbit_eV_per_atom": -0.333, "band_gap_with_spin_orbit_eV": 0.0, "states_at_fermi_level_with_spin_orbit_per_eV_per_atom": 0.4, "dimensions_of_bonding": 3, "is_polar": true, "nearest_neighbours_Å": {"Pt–Ag": 2.73, "Ag–Ag": 2.79, "Ba–Ag": 3.12}, "neighbours": {"Ba": "10 Ag (1 at 3.12 and 9 at 3.54 to 3.96 Å) and 4 Pt (1 at 3.14 and 3 at 3.53 Å)", "Pt": "6 Ag (3 at 2.73 and 3 at 2.86 Å) and 4 Ba (1 at 3.14 and 3 at 3.53 Å)", "Ag1": "3 Pt at 2.73 Å, 3 Ag at 2.79 Å and 6 Ba (3 at 3.71 and 3 at 3.96 Å) [distorted icosahedron]", "Ag2": "3 Ag at 2.79 Å, 3 Pt at 2.86 Å and 4 Ba (1 at 3.12 and 3 at 3.54 Å)"}, "lowest_mixture_of_other_formulas": [{"formula": "BaAg5", "space_group": "P6/mmm", "share_of_atoms": 0.438, "formation_energy_eV_per_atom": -0.164, "structure_is_from": "the Materials Project"}, {"formula": "Ba2Pt3", "space_group": "Cmce", "share_of_atoms": 0.417, "formation_energy_eV_per_atom": -0.903, "structure_is_from": "OQMD"}, {"formula": "BaAg13", "space_group": "Fm-3c", "share_of_atoms": 0.146, "formation_energy_eV_per_atom": -0.075, "structure_is_by_analogy": true}], "energy_above_that_mixture_meV_per_atom": 102}, "structure": {"cell": {"a": 4.711, "c": 16.173}, "sites": [["Ba", "3a", 0, 0, 0], ["Pt", "3a", 0, 0, 0.1942], ["Ag", "3a", 0, 0, 0.5109], ["Ag", "3a", 0, 0, 0.8069]], "relaxed_in": "r²SCAN", "before_relaxation": {"source": "a calculated one from the Alexandria database", "space_group": "R3m", "cell": {"a": 4.764, "c": 16.291}, "sites": [["Ba", "3a", 0, 0, 0], ["Pt", "3a", 0, 0, 0.1957], ["Ag", "3a", 0, 0, 0.5124], ["Ag", "3a", 0, 0, 0.8061]]}}, "notes_on_the_results": {"notes": ["No lower state came from starting with parallel or opposed spins."]}, "run_times": {"relaxation_and_ground_state": ["The learned potential PET-MAD, first guess at the structure, which DFT may not use (4 atoms): 11 s on 4 vCPUs (AMD EPYC).", "Our DFT code, r²SCAN single point, 8 runs: from 9 s (4 atoms, 320 k-points, light settings) to 71 s (8 atoms, 160 k-points, spin-polarised, light settings) on 4 vCPUs (Intel Xeon), summing to 2.9 min.", "Our DFT code, r²SCAN single point (8 atoms, 200 k-points, spin-polarised, light settings): 10 s on 16 vCPUs (AMD EPYC).", "Our DFT code, r²SCAN relaxation (4 atoms, 432 k-points, 5 steps): 20 s on 4 vCPUs (Intel Xeon).", "Our DFT code, r²SCAN relaxation (4 atoms, 1,960 k-points, 5 steps): 27 s on 16 vCPUs (Intel Xeon).", "Our DFT code, r²SCAN single point with band energies (4 atoms, 500 k-points, bands at 208 k-points): 25 s on 4 vCPUs (Intel Xeon).", "Our DFT code, r²SCAN single point with density of states (4 atoms, 1,600 k-points): 27 s on 4 vCPUs (Intel Xeon).", "Our DFT code, r²SCAN+SOC single point with density of states (4 atoms, 1,600 k-points): 36 s on 16 vCPUs (Intel Xeon).", "Together these used 37 vCPU-minutes."]}}